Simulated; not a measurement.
{"formula": "MgPd4Au", "space_group": "Cmmm", "property": "orbital make-up of the electronic states", "method": {"name": "r²SCAN, with Löwdin's projections of the states", "program": "our DFT code", "known_error": "In our tests on 61 crystals, our DFT code and VASP agreed within 0.05 eV on a centre and 1 point on a share nine times in ten, but another choice of orbitals often changes a share by 10 to 60% of itself, and typically moves a centre by 0.1 eV, or by 0.3 for an early metal's d and 0.7 for a metal's p."}, "notes": ["Our DFT code projects the states on free atoms' orbitals, made orthogonal by Löwdin's method, and our own script averages over energy, so counts and shares are approximate.", "A shell's centre is the mean energy of the middle 80% of its filled states, over all its element's atoms, and its marks are the means around their 10% and 90% points. Its count includes its share of the bonds, so a formally empty shell has one too.", "Energies are from the Fermi level, and states are counted down to −12 eV. A shell may have gaps between its marks, so its centre is a mean and needn't be a level. Weight in a distant band can pull a mark far out, and the centre too.", "Densities of states are of both spins, and are converged to about 5%, except beside narrow peaks and in dips. Those at the Fermi level are averaged over about 0.1 eV, so beside a steep edge they take in its tail.", "The rest of the states lies in shells that aren't named, such as most elements' outer s, or in no orbital, as between the atoms. Most metals' empty p shells aren't projected on, so their neighbours' counts and shares take in part of that weight.", "These states are calculated without spin–orbit coupling, which would split Au 5d."], "values": {"filled_shells": {"Pd 4d": {"electrons_per_atom": 9.4, "centre_eV": -2.35, "lower_mark_eV": -4.5, "upper_mark_eV": -0.6}, "Au 5d": {"electrons_per_atom": 9.7, "centre_eV": -4.48, "lower_mark_eV": -5.4, "upper_mark_eV": -1.9}}, "states_at_the_fermi_level_per_eV_per_atom": 0.58, "mean_states_per_eV_per_atom_in_ranges_from_the_fermi_level": {"−1.5 to 0 eV": 1.46, "−0.3 to 0 eV": 0.87, "0 to 0.3 eV": 0.41, "0 to 1.5 eV": 0.3}, "shares_at_the_fermi_level_percent": {"Pd 4d": 78, "Au 5d": 5, "the rest": 17}, "states_at_the_fermi_level_per_eV_per_atom_of_its_element": {"Pd 4d": 0.68, "Au 5d": 0.17}}, "structure": {"cell": {"a": 3.968, "b": 11.774, "c": 3.974}, "sites": [["Mg", "2a", 0, 0, 0], ["Pd", "4i", 0, 0.3331, 0], ["Pd", "4j", 0, 0.1677, 0.5], ["Au", "2c", 0.5, 0, 0.5]], "relaxed_in": "r²SCAN", "starting_structure": "a calculated one from the Alexandria database"}, "ground_state": {"method": "r²SCAN", "program": "our DFT code", "energy_above_hull_meV_per_atom": 1, "magnetic_order": "none"}, "notes_on_the_results": {"notes": ["Within 1.5 eV of the Fermi level the density of states, per eV and atom and averaged over about 0.1 eV, is highest (1.68) at the lower end of that range. Within 1.5 eV of the Fermi level it is lowest (0.23) at the upper end of that range."]}, "run_times": {"this_property": ["Our DFT code, r²SCAN single point with density of states (6 atoms, 900 k-points, 5,508-point k-mesh for the density of states): 23 s on 16 vCPUs (AMD EPYC)."]}}